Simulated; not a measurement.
{"formula": "RbPaO3", "space_group": "Pm-3m", "property": "effective masses", "method": {"name": "r²SCAN without spin–orbit coupling or phonons, as the bare bands' conductivity masses, averaged over each edge's carriers at 300 K", "program": "The DFT code and BoltzTraP2 26.3.1"}, "notes": ["The distance to the next band is the least at one k-point, among the states within 0.1 eV of the edge.", "A density-of-states mass gives the effective density of states at 300 K, and can lie under the conductivity mass where a band isn't parabolic.", "Spin–orbit coupling splits a degenerate valence top, and in our tests on nine cubic crystals made the holes' density-of-states mass 1.8 times lighter.", "In reality an actinide's 5f bands are much changed by spin–orbit coupling and by correlation, which are left out, so the figures for any edge that is made of them are only a rough guide.", "The remaining notes are on the crystal's structure and ground state.", "Few compounds of Pa have been made, so a missing competing phase is likelier than usual.", "Where empty 5f levels set the gap, that in r²SCAN can be far narrower than a hybrid functional's, and we haven't tested it against measurement.", "With spin–orbit coupling a gap in r²SCAN is usually too narrow, so it needn't be nearer the real one than the gap without."], "caution": "Some of these results are doubtful; see the notes after them.", "values": {"electron_mass_mₑ": 13, "electron_density_of_states_mass_mₑ": 8.4, "effective_density_of_conduction_states_at_300_K_per_cm3": 6.2e+20, "conduction_bottom_at": "R", "distance_to_the_next_conduction_band_eV": 0.16, "hole_mass_mₑ": 0.78, "hole_density_of_states_mass_mₑ": 2.2, "effective_density_of_valence_states_at_300_K_per_cm3": 8e+19, "valence_top_at": "Γ", "distance_to_the_next_valence_band_eV": 0.0}, "structure": {"cell": {"a": 4.382}, "sites": [["Rb", "1a", 0, 0, 0], ["Pa", "1b", 0.5, 0.5, 0.5], ["O", "3c", 0, 0.5, 0.5]], "relaxed_in": "r²SCAN", "starting_structure": "a calculated one from the Materials Project"}, "ground_state": {"method": "r²SCAN", "program": "dft", "energy_above_hull_meV_per_atom": 0, "magnetic_order": "none"}, "notes_on_the_results": {"notes": ["Three bands meet at the valence top, to within 5 meV."], "on_the_method": {"known_error": "We have no test on bands as narrow as its electrons', whose masses depend strongly on the functional, and whose real carriers often hop as small polarons."}}, "run_times": {"this_property": ["r²SCAN single point with band energies, 6 runs (5 atoms, 108 k-points): from 4 s (bands at 40 k-points) to 19 s (bands at 320 k-points) on 4 vCPUs (Intel Xeon), summing to 54 s.", "BoltzTraP2, band interpolation and Boltzmann transport (5 atoms, 7 bands, 409 irreducible k-points): 25 s on 4 vCPUs (AMD EPYC).", "Together these used 5.3 vCPU-minutes."]}}